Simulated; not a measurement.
{"formula": "CaGa4", "space_group": "I4/mmm", "property": "orbital make-up of the electronic states", "method": {"name": "r²SCAN, with Löwdin's projections of the states", "program": "our DFT code", "known_error": "In our tests on 61 crystals, our DFT code and VASP agreed within 0.05 eV on a centre and 1 point on a share nine times in ten, but another choice of orbitals often changes a share by 10 to 60% of itself, and typically moves a centre by 0.1 eV, or by 0.3 for an early metal's d and 0.7 for a metal's p."}, "notes": ["Our DFT code projects the states on free atoms' orbitals, made orthogonal by Löwdin's method, and our own script averages over energy, so counts and shares are approximate.", "A shell's centre is the mean energy of the middle 80% of its filled states, over all its element's atoms, and its marks are the means around their 10% and 90% points. Its count includes its share of the bonds, so a formally empty shell has one too.", "Energies are from the Fermi level, and states are counted down to −17 eV. A shell may have gaps between its marks, so its centre is a mean and needn't be a level. Weight in a distant band can pull a mark far out, and the centre too.", "Densities of states are of both spins, and are converged to about 5%, except beside narrow peaks and in dips. Those at the Fermi level are averaged over about 0.1 eV, so beside a steep edge they take in its tail.", "The rest of the states lies in shells that aren't named, such as most elements' outer s, or in no orbital, as between the atoms. Most metals' empty p shells aren't projected on, so their neighbours' counts and shares take in part of that weight.", "The empty d shell of Ca is projected on for the shares, and not for the counts.", "The d shell of Ca is wide enough to take in part of the neighbours' states, so its weight at the Fermi level can be too high."], "values": {"filled_shells": {"Ga 4s": {"electrons_per_atom": 1.1, "centre_eV": -6.87, "lower_mark_eV": -10.5, "upper_mark_eV": -2.2}, "Ga 4p": {"electrons_per_atom": 2.3, "centre_eV": -3.77, "lower_mark_eV": -8.7, "upper_mark_eV": -0.9}}, "states_at_the_fermi_level_per_eV_per_atom": 0.15, "mean_states_per_eV_per_atom_in_ranges_from_the_fermi_level": {"−1.5 to 0 eV": 0.28, "−0.3 to 0 eV": 0.2, "0 to 0.3 eV": 0.15, "0 to 1.5 eV": 0.37}, "shares_at_the_fermi_level_percent": {"Ga 4p": 66, "Ga 4s": 17, "Ca 3d": 14, "the rest": 3}, "states_at_the_fermi_level_per_eV_per_atom_of_its_element": {"Ca 3d": 0.11, "Ga 4s": 0.031, "Ga 4p": 0.12}}, "structure": {"cell": {"a": 4.32, "c": 10.628}, "sites": [["Ca", "2a", 0, 0, 0], ["Ga", "4d", 0, 0.5, 0.25], ["Ga", "4e", 0, 0, 0.385]], "relaxed_in": "r²SCAN", "starting_structure": "a calculated one from the Materials Project"}, "ground_state": {"method": "r²SCAN", "program": "our DFT code", "energy_above_hull_meV_per_atom": 0, "magnetic_order": "none"}, "notes_on_the_results": {"notes": ["Within 1.5 eV of the Fermi level the density of states, per eV and atom and averaged over about 0.1 eV, is highest (0.60) at +1.05 eV. Within 1.5 eV of the Fermi level it is lowest (0.14) at +0.10 eV."]}, "run_times": {"this_property": ["Our DFT code, r²SCAN single point with density of states, 2 runs (5 atoms, 9×9×9 k-mesh, 16×16×16 k-mesh for the density of states): 21 to 23 s each on 4 vCPUs (AMD EPYC).", "Of these, the runs added for the analysis of the shells (methods run: r²SCAN) used 92 vCPU-seconds.", "Of these, the runs added for the analysis of the Fermi level (methods run: r²SCAN) used 84 vCPU-seconds.", "A calculation may also rest on runs that weren't added for it."]}}